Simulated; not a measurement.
{"material": "HfO2 with Al on 6.25% of the cation sites and compensating vacancies on 1.56% of the O sites, as a (001) film at +2% biaxial strain", "wanted": "its permittivity, stiffness and piezoelectric constants", "series": ["Fluorite oxides with 2 Al on cation sites and 1 anion vacancy, in a cell of 32 formula units, as a (001) film at +2% strain: the host changes", "HfO2 with 2 Al on cation sites and 1 anion vacancy, in a cell of 32 formula units, as a (001) film: the strain changes", "HfO2 with 2 X on cation sites and 1 anion vacancy, in a cell of 32 formula units, as a (001) film at +2% strain: the element X changes", "HfO2 with 2n Al on cation sites and n anion vacancies, in a cell of 32 formula units, as a (001) film at +2% strain: the number n changes"], "method": "Plane-wave PAW DFT in our DFT code, at 0 K, in a neutral periodic cell of 32 formula units, Hf30Al2O63, with a smooth cutoff centred at 570 eV (510 in HSE06). Structures were searched with the learned potential PET-MAD, and relaxed on the forces of r²SCAN+rVV10. The cations are in one fixed quasi-random arrangement. Vacancies and guest anions are on the lowest sites that a search of each stress-free phase found. The search for the tetragonal phase leans against forms in which Hf and Zr lose their eighth bond, so such a form can lie lower. The film is a bulk cell with no surfaces, whose plane is held at this strain from the same composition's stress-free polar phase (positive is tensile). It can stretch and shear out of that plane. The other phases are clamped to that plane, each in the lowest of the orientations that fit it best. One that wasn't found may last in an orientation that fits less well. Values in r²SCAN, PBEsol and LDA are each relaxed again in that functional, on its own lattice. Gaps are between the last filled and the first empty level on four k-points that include Γ, after a search for lower electronic states, and HSE06's are on the r²SCAN+rVV10 structures. Optical permittivities and Born charges are by perturbation theory, on k-points that our DFT code refines. The ions' harmonic response, the stiffness and the Berry phases are by finite differences on the k-point (¼, ¼, ¼).", "definitions": "Permittivities are relative and at fixed strain, stiffnesses are at fixed field, and piezoelectric constants are the proper ones. All are those of one domain, with no part from moving walls, hopping defects or a change of phase. Axes 1, 2 and 3 are x, y and z, which lie along or near each cell's a, b and c. In the polar phase a is the long axis, and c points along the polarisation as counted from the fluorite structure. The tetragonal phase has a cell like the fluorite's, and its fourfold axis is that of its largest shift, which is usually a. d33f is along the normal of the film, with the plane across it clamped. A mean is a third of the trace. Stiffnesses are the slopes of the stress in the strained state, and C13 is that of σ3. The effective polar frequency is that at which one vibration with all the Born charges' strength would give the ions' part of the permittivity. The shifts are means along axis 3, for a field or a strain along it, and linearity is tested only there. Coordinations are Hoppe's effective ones.", "known_errors": ["Mean errors of r²SCAN+rVV10 against measurements at room temperature, with marks that were set beforehand: monoclinic and polar fluorites' static permittivity, 17% on 4 values (mark 25%); bulk yttria-stabilised zirconia's static permittivity, 21% on 4 values (mark 20%) and 44% on 1 change with doping, which misses; doped tetragonal and cubic films' static permittivity, 41% on 6 values (mark 25%), which misses; yttria-stabilised zirconia's optical permittivity, 9% on 1 value (mark 10%).", "For HfO2 and its alloys alone, the sizes were off by these amounts: static permittivity −31 to +145% (8 values).", "For ZrO2 and its alloys alone, the sizes were off by these amounts: static permittivity −11 to +27% (6 values); optical permittivity +9% (1 value).", "Laboratories differ by up to about half on these permittivities. Stiffnesses, piezoelectric constants, strained films and uncompensated vacancies weren't checked against measurements.", "Against denser k-meshes, in one or two doped cells, the semilocal permittivities, stiffnesses and e33 moved by 0.2% at most, and the shears' e by under 2%, but the one k-point splits tetragonal HfO2's two equal principal values by up to 6%.", "In 16 polar cells VASP, along our DFT code's patterns of shifts, differed on average by 2.9% in the ions' part of ε33, 3.7% in e33 and 0.6% in C33.", "In 3 doped hafnias, the standard deviation between two or three quasi-random arrangements was 0 to 2% in the monoclinic phase's mean static permittivity, 1 to 5% in the polar one's, 18 to 39% in the tetragonal one's and 7 to 43% in e33.", "In 5 doped zirconias, the standard deviation between two or three quasi-random arrangements was 0 to 1% in the monoclinic phase's mean static permittivity, 1 to 10% in the polar one's, 2 to 7% in the tetragonal one's and 3 to 32% in e33."], "doubts": ["Some of these results are doubtful; see the notes after them."], "phases": {"polar orthorhombic (Pca2₁)": {"mean_static_permittivity": {"r²SCAN+rVV10": 24.5, "PBEsol": 25.9, "LDA": 24.2}, "static_permittivity_normal_to_the_film": {"r²SCAN+rVV10": 26.0, "PBEsol": 27.0, "LDA": 25.4}, "static_permittivity_11_22_33": {"r²SCAN+rVV10": [19.7, 27.7, 26.0], "PBEsol": [21.1, 29.6, 27.0], "LDA": [20.2, 26.9, 25.4]}, "mean_optical_permittivity": {"r²SCAN+rVV10": 4.61, "PBEsol": 5.01, "LDA": 5.04}, "e33_C_per_m2": {"r²SCAN+rVV10": -1.79, "PBEsol": -1.77, "LDA": -1.78}, "e31_C_per_m2": {"r²SCAN+rVV10": -2.83, "PBEsol": -2.81, "LDA": -2.18}, "e32_C_per_m2": {"r²SCAN+rVV10": -1.63, "PBEsol": -1.64, "LDA": -1.52}, "e15_C_per_m2": {"r²SCAN+rVV10": -0.6, "PBEsol": -0.61, "LDA": -0.46}, "e24_C_per_m2": {"r²SCAN+rVV10": 0.65, "PBEsol": 0.7, "LDA": 0.79}, "d33f_pm_per_V": {"r²SCAN+rVV10": -4.84, "PBEsol": -5.03, "LDA": -4.89}, "C11_C22_C33_GPa": {"r²SCAN+rVV10": [228, 365, 372], "PBEsol": [224, 347, 354], "LDA": [287, 373, 373]}, "C23_C13_C12_GPa": {"r²SCAN+rVV10": [118, 71, 66], "PBEsol": [114, 72, 66], "LDA": [125, 96, 92]}, "C44_C55_C66_GPa": {"r²SCAN+rVV10": [79, 40, 86], "PBEsol": [73, 38, 81], "LDA": [76, 55, 93]}, "gap_eV": {"r²SCAN+rVV10": 4.14, "PBEsol": 3.7, "LDA": 3.67, "HSE06": 5.28}, "lattice_constants_A": {"r²SCAN+rVV10": [5.327, 5.098, 4.979], "PBEsol": [5.323, 5.098, 4.976], "LDA": [5.27, 5.058, 4.928]}, "no_value": {"r²SCAN": "It distorted past our own limits for counting it as that phase, or changed its variant. It ended 0.35 Å rms from the pure polar phase, with 8 atoms over 0.7 Å from its sites, and 42% of the way to the monoclinic phase."}, "what_explains_them_in_r²SCAN+rVV10": {"angles_deg": [90.4, 90.0, 90.0], "volume_per_cation_site_A3": 33.81, "density_g_per_cm3": 9.849, "by_element": {"Al": {"coordination": 4.8, "bond_A": 1.895, "bader_charge_e": 2.59, "mean_born_charge_e": 3.32, "shift_against_O_pm_per_MV_per_cm": 0.71, "shift_against_O_pm_per_percent_of_strain": -1.0}, "Hf": {"coordination": 6.4, "bond_A": 2.13, "bader_charge_e": 2.73, "mean_born_charge_e": 5.15, "shift_against_O_pm_per_MV_per_cm": 0.95, "shift_against_O_pm_per_percent_of_strain": -1.21}, "O": {"coordination": 3.2, "bond_A": 2.113, "bader_charge_e": -1.38, "mean_born_charge_e": -2.56}}, "mean_stress_in_the_plane_GPa": 7.7, "anions'_mean_polar_shift_A": 0.217, "vacancies'_and_guest_anions'_sites": [{"what": "anion vacancy", "bonded_sites": ["Al", "Hf", "Hf"], "nearest_dopant_A": 2.2}], "effective_polar_frequency_per_cm": 276, "ions'_part_of_the_permittivity_33": {"linear": 21.4, "between fields of ±1 MV/cm": 21.5}, "with_the_ions_clamped": {"e33_C_per_m2": 0.49, "C33_GPa": 436}, "ions'_part_of_e33_C_per_m2": {"linear": -2.28, "between strains of ±0.5%": -2.29}}}, "tetragonal (P4₂/nmc)": {"orientation": "It has its fourfold axis in the film's plane.", "mean_static_permittivity": {"r²SCAN+rVV10": 30.0, "r²SCAN": 33.2, "PBEsol": 31.7, "LDA": 29.9}, "static_permittivity_normal_to_the_film": {"r²SCAN+rVV10": 34.5, "r²SCAN": 37.3, "PBEsol": 36.5, "LDA": 34.8}, "static_permittivity's_principal_values": {"r²SCAN+rVV10": [19.5, 34.5, 35.9], "r²SCAN": [19.2, 36.7, 43.6], "PBEsol": [20.5, 36.6, 38.1], "LDA": [20.7, 34.1, 35.0]}, "mean_optical_permittivity": {"r²SCAN+rVV10": 4.58, "r²SCAN": 4.55, "PBEsol": 4.96, "LDA": 4.99}, "gap_eV": {"r²SCAN+rVV10": 4.75, "r²SCAN": 4.78, "PBEsol": 4.23, "LDA": 4.15, "HSE06": 5.93}, "lattice_constants_A": {"r²SCAN+rVV10": [5.327, 5.098, 4.997], "r²SCAN": [5.349, 5.111, 5.011], "PBEsol": [5.323, 5.098, 4.997], "LDA": [5.27, 5.058, 4.951]}, "share_of_Hf_and_Zr_with_eight_bonds_of_those_that_vacancies_allow": {"r²SCAN+rVV10": 0.46, "r²SCAN": 0.34, "PBEsol": 0.42, "LDA": 0.5}, "what_explains_them_in_r²SCAN+rVV10": {"angles_deg": [89.8, 88.8, 90.0], "volume_per_cation_site_A3": 33.92, "density_g_per_cm3": 9.816, "by_element": {"Al": {"coordination": 4.0, "bond_A": 1.798, "bader_charge_e": 2.58, "mean_born_charge_e": 3.09, "shift_against_O_pm_per_MV_per_cm": 0.96}, "Hf": {"coordination": 6.2, "bond_A": 2.126, "bader_charge_e": 2.73, "mean_born_charge_e": 5.14, "shift_against_O_pm_per_MV_per_cm": 1.34}, "O": {"coordination": 3.0, "bond_A": 2.099, "bader_charge_e": -1.38, "mean_born_charge_e": -2.54}}, "mean_stress_in_the_plane_GPa": 7.0, "anions'_mean_tetragonal_shift_along_a_b_c_A": [0.35, 0.02, 0.03], "vacancies'_and_guest_anions'_sites": [{"what": "anion vacancy", "bonded_sites": ["Al", "Hf", "Hf", "Hf"], "nearest_dopant_A": 2.1}], "effective_polar_frequency_per_cm": 241, "ions'_part_of_the_permittivity_33": {"linear": 29.9, "between fields of ±1 MV/cm": 30.0}}}, "monoclinic (P2₁/c)": {"orientation": "It has its long axis (when stress-free) in the film's plane and its twofold axis in the film's plane.", "mean_static_permittivity": {"r²SCAN+rVV10": 17.1, "r²SCAN": 17.4, "PBEsol": 17.9, "LDA": 17.1}, "static_permittivity_normal_to_the_film": {"r²SCAN+rVV10": 19.2, "r²SCAN": 19.6, "PBEsol": 20.2, "LDA": 19.4}, "static_permittivity's_principal_values": {"r²SCAN+rVV10": [14.5, 17.3, 19.5], "r²SCAN": [14.8, 17.6, 19.9], "PBEsol": [15.2, 18.1, 20.4], "LDA": [14.6, 17.4, 19.5]}, "mean_optical_permittivity": {"r²SCAN+rVV10": 4.46, "r²SCAN": 4.43, "PBEsol": 4.82, "LDA": 4.85}, "gap_eV": {"r²SCAN+rVV10": 4.54, "r²SCAN": 4.61, "PBEsol": 3.98, "LDA": 3.91, "HSE06": 5.69}, "lattice_constants_A": {"r²SCAN+rVV10": [5.327, 5.098, 5.1], "r²SCAN": [5.349, 5.111, 5.113], "PBEsol": [5.323, 5.098, 5.101], "LDA": [5.27, 5.058, 5.057]}, "what_explains_them_in_r²SCAN+rVV10": {"angles_deg": [90.2, 99.5, 90.0], "volume_per_cation_site_A3": 34.16, "density_g_per_cm3": 9.749, "by_element": {"Al": {"coordination": 5.1, "bond_A": 1.919, "bader_charge_e": 2.59, "mean_born_charge_e": 3.31, "shift_against_O_pm_per_MV_per_cm": 0.48}, "Hf": {"coordination": 6.5, "bond_A": 2.117, "bader_charge_e": 2.72, "mean_born_charge_e": 5.08, "shift_against_O_pm_per_MV_per_cm": 0.58}, "O": {"coordination": 3.3, "bond_A": 2.105, "bader_charge_e": -1.38, "mean_born_charge_e": -2.52}}, "mean_stress_in_the_plane_GPa": 0.5, "vacancies'_and_guest_anions'_sites": [{"what": "anion vacancy", "bonded_sites": ["Al", "Hf", "Hf"], "nearest_dopant_A": 2.1}], "effective_polar_frequency_per_cm": 343, "ions'_part_of_the_permittivity_33": {"linear": 14.7, "between fields of ±1 MV/cm": 14.7}}}}, "changes": {"from": "HfO2 with Al on 6.25% of the cation sites and compensating vacancies on 1.56% of the O sites, as a (001) film at 0% biaxial strain", "the polar phase's static permittivity normal to the film": {"r²SCAN+rVV10": -0.5, "PBEsol": -0.5, "LDA": -0.2, "methods_agree_on_the_sign": "too close to tell"}, "the polar phase's e33, in C/m²": {"r²SCAN+rVV10": -0.36, "PBEsol": -0.35, "LDA": -0.53, "methods_agree_on_the_sign": "yes"}, "the polar phase's d33 with its plane clamped, in pm/V": {"r²SCAN+rVV10": -0.96, "PBEsol": -0.91, "LDA": -1.81, "methods_agree_on_the_sign": "yes"}, "the tetragonal phase's static permittivity normal to the film, with its fourfold axis in the film's plane": {"r²SCAN+rVV10": 2.0, "r²SCAN": 3.2, "PBEsol": 1.4, "LDA": 2.6, "methods_agree_on_the_sign": "yes", "note": "In at least one method the other case's tetragonal cell is far from its pure phase."}}, "r²SCAN+rVV10_structure_of_the_polar_phase": {"cell_A": [[10.654, 0.0, 0.0], [0.0, 10.196, 0.0], [-0.004, -0.066, 9.959]], "fractional_positions": {"Al": "0.0005 0.0015 0.9925; 0.7805 0.5042 0.7307", "Hf": "0.9863 0.9936 0.5015; 0.0119 0.7624 0.7580; 0.0180 0.7660 0.2417; 0.9734 0.4938 0.9932; 0.9881 0.4972 0.4985; 0.0053 0.2511 0.7502; 0.0167 0.2544 0.2502; 0.7660 0.9897 0.7571; 0.7646 0.9850 0.2584; 0.7291 0.7404 0.9811; 0.7351 0.7557 0.5033; 0.7683 0.4927 0.2551; 0.7224 0.2774 0.9861; 0.7409 0.2646 0.5105; 0.4909 0.9927 0.0011; 0.4862 0.9911 0.5037; 0.5118 0.7499 0.7478; 0.5197 0.7532 0.2496; 0.4726 0.4897 0.0056; 0.4860 0.4926 0.5034; 0.5111 0.2534 0.7456; 0.5234 0.2562 0.2564; 0.2645 0.9922 0.7560; 0.2724 0.9931 0.2515; 0.2361 0.7541 0.0002; 0.2320 0.7586 0.5018; 0.2590 0.4946 0.7494; 0.2635 0.4886 0.2560; 0.2277 0.2528 0.0025; 0.2360 0.2572 0.5036", "O": "0.8572 0.8513 0.8743; 0.8880 0.8620 0.6250; 0.8622 0.8537 0.3723; 0.9114 0.9173 0.1243; 0.9252 0.5967 0.8196; 0.8182 0.5927 0.5717; 0.9348 0.5947 0.3199; 0.8167 0.5953 0.0805; 0.8347 0.3829 0.8648; 0.8930 0.3653 0.6250; 0.8661 0.3597 0.3747; 0.8812 0.3439 0.1161; 0.9182 0.1022 0.8646; 0.8289 0.1039 0.5963; 0.9276 0.0970 0.3322; 0.6074 0.8814 0.8736; 0.6391 0.8948 0.6258; 0.6156 0.8929 0.3741; 0.6569 0.8812 0.1220; 0.6787 0.6386 0.8114; 0.5652 0.6631 0.5667; 0.6825 0.6552 0.3258; 0.5635 0.6550 0.0694; 0.5829 0.3704 0.8910; 0.6478 0.3979 0.6420; 0.6166 0.3904 0.3844; 0.6337 0.3972 0.1311; 0.6745 0.1491 0.8305; 0.5737 0.1597 0.5728; 0.6893 0.1566 0.3307; 0.5946 0.1433 0.0882; 0.3591 0.8585 0.8788; 0.3870 0.8587 0.6286; 0.3647 0.8574 0.3781; 0.4041 0.8634 0.1280; 0.4247 0.5927 0.8270; 0.3185 0.5938 0.5740; 0.4334 0.5889 0.3224; 0.3114 0.5902 0.0799; 0.3415 0.3640 0.8799; 0.3885 0.3614 0.6295; 0.3656 0.3573 0.3811; 0.3869 0.3508 0.1305; 0.4296 0.0939 0.8295; 0.3235 0.0952 0.5801; 0.4367 0.0932 0.3281; 0.3248 0.0931 0.0749; 0.1055 0.8996 0.8896; 0.1373 0.8933 0.6325; 0.1121 0.8933 0.3801; 0.1606 0.8737 0.1390; 0.1761 0.6594 0.8242; 0.0681 0.6602 0.5777; 0.1788 0.6559 0.3263; 0.0594 0.6606 0.0663; 0.0929 0.3837 0.8761; 0.1381 0.3902 0.6269; 0.1152 0.3900 0.3773; 0.1342 0.3885 0.1268; 0.1748 0.1551 0.8249; 0.0714 0.1545 0.5788; 0.1830 0.1563 0.3273; 0.0677 0.1420 0.0805"}}, "notes_on_the_results": {"doubts": ["In every method the tetragonal cell has distorted with the cell's own period, and only 34 to 50% of the Hf and Zr that could have eight bonds keep them. That can halve its permittivity."]}, "run_times": ["one phase's search with PET-MAD, and its r²SCAN+rVV10 relaxations in our DFT code, 6 runs (95 atoms): 929 to 3,244 s each on 4 vCPUs (AMD EPYC).", "one phase's r²SCAN+rVV10 relaxations in our DFT code as a clamped film, with starts and steps from PET-MAD, 3 runs (95 atoms): 161 to 246 s each on 8 vCPUs (AMD EPYC).", "r²SCAN+rVV10 relaxations and responses to fields and strains, for 3 phases, in our DFT code (95 atoms): 3,539 s on 16 vCPUs (AMD EPYC).", "the phases relaxed again in r²SCAN, in our DFT code, with steps from PET-MAD (95 atoms): 285 s on 8 vCPUs (AMD EPYC).", "r²SCAN relaxations and responses to fields and strains, for 2 phases, in our DFT code (95 atoms): 874 s on 16 vCPUs (AMD EPYC).", "the phases relaxed again in PBEsol, in our DFT code, with steps from PET-MAD (95 atoms): 155 s on 8 vCPUs (AMD EPYC).", "PBEsol relaxations and responses to fields and strains, for 3 phases, in our DFT code (95 atoms): 2,957 s on 16 vCPUs (Intel Xeon).", "the phases relaxed again in LDA, in our DFT code, with steps from PET-MAD (95 atoms): 168 s on 8 vCPUs (AMD EPYC).", "LDA relaxations and responses to fields and strains, for 3 phases, in our DFT code (95 atoms): 1,986 s on 16 vCPUs (Intel Xeon).", "HSE06 single points in our DFT code, with a search for lower electronic states (95 atoms): 31 s on one H100."]}